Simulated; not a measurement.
{"formula": "Pb3V2O8", "space_group": "P2_1/c", "property": "band gap under pressure", "method": {"name": "r²SCAN, from cells of slightly less and more volume with the shape and atoms relaxed, at 0 K", "program": "dft", "known_error": "In our tests of r²SCAN on nine mostly stiff crystals without moments, the gap's dE/d ln V was on average 1.0 eV from the measured one and its dE/dP 7 meV per GPa, though a soft crystal's error per GPa can be many times that."}, "notes": ["The slopes leave out spin–orbit coupling, which can change them.", "The remaining notes are on the crystal's structure and ground state.", "In our tests on thirteen oxides of pentavalent V, the gap in r²SCAN was from 13% narrower than the measured one to 30% wider, and more often wider.", "With spin–orbit coupling a gap in r²SCAN is usually too narrow, so it needn't be nearer the real one than the gap without."], "structure": {"cell": {"a": 7.459, "b": 6.332, "c": 9.411, "beta": 114.83}, "sites": [["Pb", "2a", 0, 0, 0], ["Pb", "4e", 0.3849, 0.0989, 0.7889], ["V", "4e", 0.2038, 0.5195, 0.9027], ["O", "4e", 0.036, 0.044, 0.7245], ["O", "4e", 0.2464, 0.1993, 0.524], ["O", "4e", 0.2772, 0.7381, 0.0176], ["O", "4e", 0.3309, 0.0259, 0.2878]], "relaxed_in": "r²SCAN", "starting_structure": "a calculated one from the Materials Project"}, "values": {"gap_slope_with_pressure_meV_per_GPa": -27.1, "gap_slope_with_log_volume_eV": 1.27, "least_direct_gap_slope_with_log_volume_eV": 1.17, "hydrostatic_bulk_modulus_GPa": 47.0}, "ground_state": {"method": "r²SCAN", "program": "dft", "energy_above_hull_meV_per_atom": 0, "band_gap_eV": 3.23, "band_gap_with_spin_orbit_eV": 3.11, "magnetic_order": "none"}, "notes_on_the_results": {"notes": ["With 2% less and more volume (steps of 0.02 in ln V), and the shape and atoms relaxed, the pressure changes by +1.00 and −0.88 GPa, which is a bulk modulus of 47.0 GPa. Each 1% of volume changes a by 0.13%, b by 0.64% and c by 0.19%, and the angles too.", "The r²SCAN gap changes by −24 meV when squeezed and by +27 meV when stretched, so dE/d ln V is 1.27 eV and dE/dP is −27.1 meV per GPa.", "The least direct gap changes by −22 meV when squeezed and by +25 meV when stretched, so its dE/d ln V is 1.17 eV and its dE/dP is −24.9 meV per GPa."]}, "run_times": {"this_property": ["r²SCAN relaxation in a fixed cell, 9 runs (26 atoms, 100 k-points): from 14 s (1 step) to 77 s (5 steps) on 16 vCPUs, summing to 6.7 min.", "r²SCAN single point with band energies, 3 runs (26 atoms, 24 k-points, bands at 40 k-points): 14 to 22 s each on 16 vCPUs, summing to 55 s.", "Together these used 2.0 vCPU-hours."]}}